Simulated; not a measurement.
{"formula": "BaAg2MgV2O8", "space_group": "P-3", "property": "point defect", "of": {"defect": "N on O's site", "site": ["O", "6g", 0.0897, 0.3331, 0.6757]}, "method": {"name": "r²SCAN supercell at one k-point, searched from several starting structures in PBEsol, relaxed in VASP, given its energies by single points in our DFT code, corrected for its size, and set against HSE06's band edges", "program": "VASP 6.6.1 for the supercells' structures, with our DFT code for their energies, our DFT code for the band edges and the permittivity, and pydefect 0.10.1 for the correction", "known_error": "Twenty-four acceptors' levels were 0.26 eV from measured ones on average, and mostly too deep; formation energies were 0.5 eV off for Schottky and Frenkel pairs, nearly all in halides, and a like calculation of neutral oxygen vacancies was 0.8 eV off. All those tests but the oxygen vacancies' had VASP's energies for the supercells, and not our DFT code's. The cells weren't relaxed again in our DFT code, which would usually change the energies only slightly. A capture's relaxation and emission peak are more sensitive to that."}, "notes": ["The remaining notes are on the crystal's structure and ground state.", "r²SCAN puts Cu's and Ag's filled d levels too high, so such a compound's gap is typically 0.8 to 1.5 eV too narrow, and can close."], "caution": "Some of these results are doubtful; see the notes after them.", "structure": {"cell": {"a": 5.509, "c": 7.215}, "sites": [["Ag", "2d", "1/3", "2/3", 0.3175], ["Ba", "1a", 0, 0, 0], ["Mg", "1b", 0, 0, 0.5], ["V", "2d", "1/3", "2/3", 0.7489], ["O", "2d", "1/3", "2/3", 0.9815], ["O", "6g", 0.0897, 0.3331, 0.6757]], "relaxed_in": "r²SCAN", "starting_structure": "a calculated one from the Materials Cloud three-dimensional crystals database, as copied in the data set Massive Atomic Diversity"}, "values": {"host_band_gap_eV": 4.42, "stable_charges": null, "transition_levels": [{"charges": "+3/+2", "above_valence_band_eV": null, "below_conduction_band_eV": null}, {"charges": "+2/+1", "above_valence_band_eV": null, "below_conduction_band_eV": null}, {"charges": "+1/0", "above_valence_band_eV": null, "below_conduction_band_eV": null}, {"charges": "0/-1", "above_valence_band_eV": null, "below_conduction_band_eV": null}], "formation_energy_with_fermi_level_at_valence_band_top_eV": {"+3": null, "+2": null, "+1": null, "0": 4.82, "-1": 6.51}, "formation_energy_with_fermi_level_in_mid_gap_eV": 4.29, "growth_for_these_energies": {"chemical_potentials_from_elements_at_0_K_eV": {"N": -1.03, "O": -0.87}, "in_equilibrium_with": ["elemental Ag", "N₂ gas at 1000 K and 1 bar", "solid Ba₂V₂O₇ from the Materials Project", "solid Mg₂V₂O₇ from the Materials Project"]}, "unpaired_electrons": {"+3": null, "+2": null, "+1": null, "0": 1, "-1": 0}, "capture_of_a_carrier": {"charge_before": 0, "captures": "electron", "zero_phonon_line_eV": 2.74, "relaxation_energy_eV": 0.75, "mean_phonon_energy_meV": 61, "huang_rhys_factor": null, "classical_barrier_to_nonradiative_capture_eV": null, "emission_peak_if_radiative_eV": 1.99, "emission_width_at_300_K_eV": 0.55}}, "ground_state": {"method": "r²SCAN", "program": "our DFT code", "energy_above_hull_meV_per_atom": 0, "magnetic_order": "none"}, "notes_on_the_results": {"notes": ["Charges from +3 to −1 were calculated, in a supercell of 84 atoms whose images lie 9.5 Å apart. There, at one mean-value k-point, away from Γ, VASP relaxed 17 defect structures with PBEsol, and then, with r²SCAN, the best at each charge that the defect held. A relaxation stops, often at its first step in the second functional, once it is predicted to gain under 4 meV more in the first or 8 meV in the second, and that gain is counted. One that runs out of steps may have up to 50 meV left. The size correction (after Kumagai and Oba) uses a static permittivity of 10.4 to 16.7 by axis. Of two sites it is on the one that is lowest at a charge of −1, by 0.09 eV in PBEsol. Its other charges were started only there, and on another site its levels may differ.", "Aligned by the mean electrostatic potential, HSE06's valence-band top lies 0.80 eV below r²SCAN's, and its conduction-band bottom 0.43 eV above r²SCAN's, whose gap is 3.20 eV with the supercell's settings. Unless it is said below, a deep level stays put while those edges move, so its depth changes by that edge's shift.", "The formation energies and levels are from single points in our DFT code with r²SCAN, at the same k-point, on the structures that VASP relaxed: the perfect cell's and the defect's at charges of +3, +2, +1, 0 and −1, and also as the trapped hole distorts it. The elements' energies are our DFT code's too, as the chemical potentials are. The structures, the spins, the orbitals that decide which states count and the relaxation that follows a capture are VASP's. So are r²SCAN's own gap and band edges above, and the energy by which the perfect crystal traps a carrier, which therefore compares only roughly with the energies here.", "At a charge of −1, it has 1 V at 1.72 Å and 1 Mg at 2.11 Å, where O had 1 V at 1.73 Å and 1 Mg at 2.08 Å, and lies 0.4 Å off the site. At a charge of 0, with one unpaired electron and 61% of the atoms' spin on one N and one Ag, it has 1 V at 1.78 Å and 1 Mg at 2.14 Å, where O had 1 V at 1.73 Å and 1 Mg at 2.08 Å, and lies 0.6 Å off the site. At a charge of +1, with two unpaired electrons and 47% of the atoms' spin on one N and one Ag, it has 1 V at 1.83 Å, 2 Ag at 2.21 Å and 1 Mg at 2.20 Å, where O had 1 V at 1.73 Å, 1 Mg at 2.08 Å and 1 Ag at 2.33 Å, and lies 0.7 Å off the site. At a charge of +2, with one unpaired electron and 74% of the atoms' spin on one N and one O, it has 1 O at 1.33 Å and 1 V at 1.92 Å, where O had 1 V at 1.73 Å and 1 Mg at 2.08 Å (of which 1 Mg is now 2.31 Å away), and lies 0.4 Å off the site, and one O atom has moved 1.5 Å towards the defect's site. At a charge of +3, it has 1 O at 1.26 Å, where O had 1 V at 1.73 Å and 1 Mg at 2.08 Å (of which 1 Mg is now 2.56 Å away and 1 V is now 1.99 Å away), and lies 0.5 Å off the site, and one O atom has moved 1.5 Å towards the defect's site.", "By these energies the crystal can't form from O₂ at 1000 K and 1 bar (−1.10 eV for O), so the growth that needs the least of that gas is taken, whether or not it is the best.", "At a charge of 0 the defect can capture an electron from the conduction-band bottom, which frees 2.74 eV. The atoms then move, by 4.7 amu^½ Å in mass-weighted distance, and give 0.75 eV to phonons, so the emission peaks at 1.99 eV. Of that relaxation, 0.27 eV is the correction for the cell's size, mostly for the ions' polarisation beyond it. The motion and its forces are only those within the cell. By the forces that set off that motion, the phonons' mean energy is 61 meV. That makes the band 0.50 eV wide at half its height in the cold, and 0.55 eV at 300 K. The classical barrier to capture and the Huang–Rhys factor are too sensitive to the small forces that were left on the initial structure to be given. Any error in HSE06's gap passes into these energies. Stiff modes rule the phonons' mean energy, and far softer ones the atoms' motion, so a Huang–Rhys factor made from that energy couldn't be trusted. The electron is taken from its band's edge, though by this method it first traps itself in this crystal, by 0.70 eV, which would lower the zero-phonon line by as much. In our tests in GaN, this method's emission peaks were 0.15 to 0.9 eV too low.", "The spin isn't settled, since with no unpaired electrons the charge of +1 lies only about 0.10 eV higher than with two.", "This method gives each carrier all of its band edge's move from r²SCAN to HSE06, or none of it, though a carrier may really take a part. Carriers that several atoms near the defect share are given none, which may leave the calculated state too low at a charge of +3, +2, +1 and 0. So the energy at a charge of +3 or +1 turns on that, and isn't settled. That leaves the list of stable charges and the levels (+3/+2), (+2/+1) and (+1/0) unsettled.", "By this method, the last hole at a charge of +3 is bound hardly more deeply, if at all, than one that traps itself in the perfect crystal, which gains 0.67 eV with its self-interaction avoided. So it may belong or pass to the host, and that charge may not be stable. Each charge's spin was chosen at a k-point that splits degenerate levels, and in PBEsol unless another came close there, so a higher one may be the true one. Only the nearest neighbours are listed, so longer bonds may be left out. In such a compound of V, HSE06's gap may be too wide as well as too narrow, and the levels' depths err with it. The edges' error also passes into the formation energies of charged states, and of those with a shallow or localised carrier.", "With two or more holes, this defect may have a lower structure than the search found, since the atoms around it can then bond or move in more ways than were tried. So the values that this is likeliest to change aren't given, and the others are for the structures that were found."]}, "run_times": {"this_property": ["Our DFT code, r²SCAN single point (14 atoms, 4×4×4 k-mesh): 8 s on 4 vCPUs (AMD EPYC).", "Our DFT code, HSE06 single point with band energies (14 atoms, 24 k-points, bands at 2 k-points): 29 s on 16 vCPUs (AMD EPYC).", "Our DFT code, r²SCAN single point with band energies (14 atoms, 108 k-points, bands at 4 k-points): 10 s on 4 vCPUs (AMD EPYC).", "Our DFT code, r²SCAN DFPT Γ-point phonons, permittivity and Born charges with their ground state (14 atoms, 4×4×4 k-mesh, further k-points of its own for the field's response): 22 s on 16 vCPUs (AMD EPYC).", "Our DFT code, r²SCAN DFPT Γ-point phonons with their ground state (14 atoms, 192 k-points): 46 s on 16 vCPUs (AMD EPYC).", "pydefect, finite-size charge corrections, 27 runs: 2 to 5 s each on 4 vCPUs (AMD EPYC), summing to 70 s.", "Our DFT code, r²SCAN single point, 7 runs (84 atoms, 1 k-point): from 45 s to 3.0 min (spin-polarised, charged cell) on 4 vCPUs (Intel Xeon), summing to 14 min.", "Our DFT code, r²SCAN single point with band energies (14 atoms, 108 k-points, bands at 16 k-points): 12 s on 4 vCPUs (Intel Xeon).", "Its runs, timed or not, include those on the perfect crystal, and any on an element, but not those behind its hull of competing phases."]}}